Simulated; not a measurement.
{"material": "amorphous LaAlO₃", "defect": "interstitial Ag", "method": "These results are calculated by density functional theory, in the hybrid HSE06 unless a key names another functional. The film is modelled by 6 periodic cells, with no surface, which were chosen from 8 for a low energy and a wide gap. First the learned potential PET-MAD-S 1.6 quenched them from the melt at about 60 K/ps, with springs to keep hot anions from pairing. r²SCAN then aged each by keeping whichever of over 100 local disturbances lowered it, and r²SCAN+rVV10 relaxed it to zero stress. Plain r²SCAN then relaxed its atoms once more. Each site is a random hollow of a cell. The film only relaxes about the defect, and isn't melted or annealed with it, so an impurity that was there during growth may be bonded otherwise. The search can move the defect by a bond or more, and to another place at each charge. Our plane-wave PAW DFT code relaxed each charge at fixed volume and spin, first in r²SCAN (500 eV) from distorted starts and from the neighbouring charges' structures, and then in HSE06 (450 eV) from the best of those, and at some sites also from the bond that two holes make in the cell with nothing added, at the k-point (¼, ¼, ¼), with Γ too for the band edges. Spin–orbit coupling and zero-point motion are left out. Charged cells have Kumagai and Oba's correction, and vertical levels that of Gake et al., both in our own code, with the film's dielectric constants from perturbation theory in r²SCAN, at Γ in one to three of its cells. A carrier that is trapped away from the defect gets a point charge of its own, even in a neutral cell. Where such a neutral has one pair and no spin, the defect's point charge is shifted by the dipole of the ions' moves. With a distant carrier the correction is rough, and can be off by more than the error stated below.", "known_error": "In our tests, mostly on vacancies, H and main-group guests in oxides and nitrides, a site's thermodynamic level in HSE06 moved by 0.05 eV in VASP at the same structures (root mean square), by 0.2 in a cell four times as large, and by 0.2 with 60% more starts, which moved a mean of six sites by 0.1. Most hardly moved, and a few by 1 eV or more. Those starts moved HSE06's vertical levels by 0.4 eV, and formation energies in both HSE06 and r²SCAN by 0.2, apart from two sites in Si₃N₄. Where we compared them, HSE06's gaps of such cells lay from about 1.5 eV under measured ones (SiO₂ and AlN) to about 1 over (Nb₂O₅), so whether a level near an edge is in a real film's gap isn't settled.", "check_against_measurements": "In HSE06, eleven vertical levels in amorphous oxides were 0.9 eV from measured absorption, photoemission and detrapping energies (root mean square), which misses our bar of 0.6, though an absorption also has the attraction that these leave out. The error in a change was 1.2 eV, against 2.1 for predicting none. HSE06's thermodynamic levels in two silicate glasses failed against redox potentials in melts: under 80% of pairs were in order, and changes were worse than predicting none. A melt compensates each charge and these cells don't, and the errors follow the defect's charge, by about 1 eV for each unit.", "definitions": "A level is the Fermi level at which two relaxed charges are equal in energy, whatever barrier lies between them. A vertical level keeps the atoms of its first charge, and has no attraction between electron and hole. Each method's edges are its own highest filled and lowest empty levels of the same cell with nothing added. They can be tail states, and they and the film's own traps can lie on the miscoordinated atoms that a fast quench leaves. U is the level at which a charge gains an electron less that at which it loses one. It is given only at sites where every carrier is on or beside the defect, and the spin on the Ag changes in both steps with no bond between anions made or broken, so its mean needn't be the difference of the mean levels. A carrier counts as spread if under about half of it lies in a sphere of 15 atoms' volume. So small a cell can't hold a shallow, hydrogen-like state. A state with no unpaired electron is spin-restricted. Each method has its own state of each charge, which is the lowest that it found before any correction, except that one with a spread carrier has to be 0.7 eV lower to count, and one with a carrier trapped elsewhere 0.5 eV. Charges that weren't tried can be lower, as the film itself can trap further carriers. A bond is any contact within 0.45 Å of the covalent radii's sum that no third atom bridges at over 80°. But two cations, or two anions, that have two N or O neighbours in common count as bonded only if they share a filled orbital near the gap. Formation energies have the Fermi level at the method's own valence edge, and exchange atoms with fcc Ag. They leave out what the glass itself gained, where undoing the defect shows a gain. If the Ag held all the change, its formal valence would be the charge.", "charges_tried": ["+3", "+2", "+1", "0", "−1"], "sites": 6, "levels": [{"charges": "+3/+2", "above_valence_edge_in_hse06_ev": {"mean": 1.11, "standard_deviation": 0.65, "sites": 6}, "below_conduction_edge_in_hse06_ev": {"mean": 4.16, "standard_deviation": 0.63, "sites": 6}, "above_valence_edge_by_site_in_hse06_ev": [0.65, 2.32, 1.02, 0.95, 0.48, 1.24], "above_valence_edge_where_all_carriers_are_on_or_beside_the_defect_in_hse06_ev": {"mean": 0.77, "standard_deviation": 0.26, "sites": 4}, "above_valence_edge_in_r2scan_ev": {"mean": 0.31, "standard_deviation": 0.47, "sites": 6}, "notes_on_hse06": ["At 1 of the 6 sites a carrier lies mainly on the film's atoms beyond the defect's first neighbours at charge +3, in a trap that the film has anyway or that the defect made.", "At 1 of the 6 sites a carrier lies mainly on the film's atoms beyond the defect's first neighbours at charge +3 and +2, in a trap that the film has anyway or that the defect made."]}, {"charges": "+2/+1", "above_valence_edge_in_hse06_ev": {"mean": 0.85, "standard_deviation": 0.37, "sites": 6}, "below_conduction_edge_in_hse06_ev": {"mean": 4.41, "standard_deviation": 0.37, "sites": 6}, "above_valence_edge_by_site_in_hse06_ev": [1.34, 0.28, 1.1, 0.99, 0.63, 0.77], "above_valence_edge_where_all_carriers_are_on_or_beside_the_defect_in_hse06_ev": {"mean": 0.87, "standard_deviation": 0.41, "sites": 5}, "above_valence_edge_in_r2scan_ev": {"mean": 0.28, "standard_deviation": 0.39, "sites": 6}, "notes_on_hse06": ["At 1 of the 6 sites a carrier lies mainly on the film's atoms beyond the defect's first neighbours at charge +2, in a trap that the film has anyway or that the defect made."]}, {"charges": "+1/0", "above_valence_edge_in_hse06_ev": {"mean": 4.1, "standard_deviation": 0.34, "sites": 6}, "below_conduction_edge_in_hse06_ev": {"mean": 1.17, "standard_deviation": 0.3, "sites": 6}, "above_valence_edge_by_site_in_hse06_ev": [4.26, 3.7, 4.41, 4.49, 3.95, 3.76], "above_valence_edge_in_r2scan_ev": {"mean": 3.26, "standard_deviation": 0.29, "sites": 6}}, {"charges": "0/−1", "above_valence_edge_in_hse06_ev": {"mean": 3.69, "standard_deviation": 0.22, "sites": 6}, "below_conduction_edge_in_hse06_ev": {"mean": 1.58, "standard_deviation": 0.16, "sites": 6}, "above_valence_edge_by_site_in_hse06_ev": [3.75, 3.72, 3.72, 4.02, 3.4, 3.51], "above_valence_edge_in_r2scan_ev": {"mean": 2.84, "standard_deviation": 0.18, "sites": 6}}, {"charges": "+3/+1", "above_valence_edge_in_hse06_ev": {"mean": 0.98, "standard_deviation": 0.24, "sites": 6}, "below_conduction_edge_in_hse06_ev": {"mean": 4.29, "standard_deviation": 0.22, "sites": 6}, "above_valence_edge_by_site_in_hse06_ev": [0.99, 1.3, 1.06, 0.97, 0.56, 1.0], "above_valence_edge_where_all_carriers_are_on_or_beside_the_defect_in_hse06_ev": {"mean": 0.89, "standard_deviation": 0.23, "sites": 4}, "above_valence_edge_in_r2scan_ev": {"mean": 0.29, "standard_deviation": 0.21, "sites": 6}, "notes_on_hse06": ["At 2 of the 6 sites a carrier lies mainly on the film's atoms beyond the defect's first neighbours at charge +3, in a trap that the film has anyway or that the defect made."]}, {"charges": "+1/−1", "above_valence_edge_in_hse06_ev": {"mean": 3.89, "standard_deviation": 0.25, "sites": 6}, "below_conduction_edge_in_hse06_ev": {"mean": 1.38, "standard_deviation": 0.2, "sites": 6}, "above_valence_edge_by_site_in_hse06_ev": [4.01, 3.71, 4.06, 4.26, 3.68, 3.64], "above_valence_edge_in_r2scan_ev": {"mean": 3.05, "standard_deviation": 0.21, "sites": 6}}], "vertical_levels": [{"from_charge": "+3", "to_charge": "+2", "above_valence_edge_in_hse06_ev": {"mean": 2.88, "standard_deviation": 1.38, "sites": 4}, "below_conduction_edge_in_hse06_ev": {"mean": 2.4, "standard_deviation": 1.31, "sites": 4}, "above_valence_edge_by_site_in_hse06_ev": [2.06, null, 2.55, 4.92, 1.99, null], "notes_on_hse06": ["At 2 of the 6 sites there is no value, as a carrier lay away from the defect, the orbital nearest the gap wasn't the defect's, the changed state wasn't found on it, or a calculation failed. Any mean leaves such sites out."]}, {"from_charge": "+2", "to_charge": "+3", "above_valence_edge_in_hse06_ev": {"mean": -0.54, "standard_deviation": 0.22, "sites": 4}, "below_conduction_edge_in_hse06_ev": {"mean": 5.82, "standard_deviation": 0.22, "sites": 4}, "above_valence_edge_by_site_in_hse06_ev": [-0.53, null, -0.24, -0.7, -0.7, null], "notes_on_hse06": ["At 4 of the 6 sites it lies within the valence band.", "At 2 of the 6 sites there is no value, as a carrier lay away from the defect, the orbital nearest the gap wasn't the defect's, the changed state wasn't found on it, or a calculation failed. Any mean leaves such sites out."]}, {"from_charge": "+2", "to_charge": "+1", "above_valence_edge_in_hse06_ev": {"mean": 2.47, "standard_deviation": 0.43, "sites": 5}, "below_conduction_edge_in_hse06_ev": {"mean": 2.81, "standard_deviation": 0.44, "sites": 5}, "above_valence_edge_by_site_in_hse06_ev": [2.75, 1.79, 2.91, 2.51, 2.42, null], "notes_on_hse06": ["At 1 of the 6 sites there is no value, as a carrier lay away from the defect, the orbital nearest the gap wasn't the defect's, the changed state wasn't found on it, or a calculation failed. Any mean leaves such sites out."]}, {"from_charge": "+1", "to_charge": "+2", "above_valence_edge_in_hse06_ev": {"mean": -0.18, "standard_deviation": 0.2, "sites": 3}, "below_conduction_edge_in_hse06_ev": {"mean": 5.48, "standard_deviation": 0.27, "sites": 3}, "above_valence_edge_by_site_in_hse06_ev": [0.05, null, -0.35, -0.23, null, null], "notes_on_hse06": ["At 3 of the 6 sites there is no value, as a carrier lay away from the defect, the orbital nearest the gap wasn't the defect's, the changed state wasn't found on it, or a calculation failed. Any mean leaves such sites out.", "At 2 of the 6 sites it lies within the valence band."]}, {"from_charge": "+1", "to_charge": "0", "above_valence_edge_in_hse06_ev": {"mean": 5.23, "standard_deviation": 0.09, "sites": 3}, "below_conduction_edge_in_hse06_ev": {"mean": 0.0, "standard_deviation": 0.14, "sites": 3}, "above_valence_edge_by_site_in_hse06_ev": [null, 5.17, null, null, 5.34, 5.2], "notes_on_hse06": ["At 3 of the 6 sites there is no value, as a carrier lay away from the defect, the orbital nearest the gap wasn't the defect's, the changed state wasn't found on it, or a calculation failed. Any mean leaves such sites out.", "At 2 of the 6 sites it lies within the conduction band."]}, {"from_charge": "0", "to_charge": "+1", "above_valence_edge_in_hse06_ev": {"mean": 2.62, "standard_deviation": 0.35, "sites": 6}, "below_conduction_edge_in_hse06_ev": {"mean": 2.65, "standard_deviation": 0.29, "sites": 6}, "above_valence_edge_by_site_in_hse06_ev": [2.49, 2.4, 2.94, 3.16, 2.52, 2.22]}, {"from_charge": "0", "to_charge": "−1", "above_valence_edge_in_hse06_ev": {"mean": 4.97, "standard_deviation": 0.34, "sites": 6}, "below_conduction_edge_in_hse06_ev": {"mean": 0.3, "standard_deviation": 0.28, "sites": 6}, "above_valence_edge_by_site_in_hse06_ev": [4.89, 4.8, 5.25, 5.49, 4.8, 4.57], "notes_on_hse06": ["At 1 of the 6 sites it lies within the conduction band."]}, {"from_charge": "−1", "to_charge": "0", "above_valence_edge_in_hse06_ev": {"mean": 2.45, "standard_deviation": 0.16, "sites": 6}, "below_conduction_edge_in_hse06_ev": {"mean": 2.82, "standard_deviation": 0.1, "sites": 6}, "above_valence_edge_by_site_in_hse06_ev": [2.3, 2.56, 2.5, 2.66, 2.24, 2.43]}], "u_by_charge_in_hse06_ev": {"+2": {"mean": 0.31, "standard_deviation": 0.33, "sites": 3}, "+1": {"mean": 3.29, "standard_deviation": 0.22, "sites": 5}, "0": {"mean": -0.41, "standard_deviation": 0.25, "sites": 6}}, "states_in_hse06": [{"charge": "+3", "sites_by_where_its_carriers_lie": {"on or beside the defect": 4, "some trapped elsewhere in the film": 2}, "sites_where_it_is_the_lowest_of_the_charges_tried_somewhere_in_the_gap": 6, "sites_by_unpaired_electrons": {"0": 6}, "sites_with_a_new_bond_between_anions": {"O–O": 3}, "the_guests_spin_and_bonds_are_of": "the 4 of these sites with no carrier elsewhere", "bonds_of_the_added_Ag": {"O": {"mean_number": 3.8, "mean_length_angstrom": 2.04}, "La": {"mean_number": 0.2, "mean_length_angstrom": 3.55}}, "formation_energy_in_r2scan_ev": {"mean": -0.75, "standard_deviation": 0.66, "sites": 6}}, {"charge": "+2", "sites_by_where_its_carriers_lie": {"on or beside the defect": 5, "some trapped elsewhere in the film": 1}, "sites_where_it_is_the_lowest_of_the_charges_tried_somewhere_in_the_gap": 4, "sites_by_unpaired_electrons": {"1": 6}, "sites_by_element_with_most_spin": {"Ag": 5, "O": 1}, "the_guests_spin_and_bonds_are_of": "the 5 of these sites with no carrier elsewhere", "spin_on_the_added_Ag_where_the_state_has_unpaired_electrons": {"mean": 0.39, "standard_deviation": 0.03, "sites": 5}, "bonds_of_the_added_Ag": {"O": {"mean_number": 4.2, "mean_length_angstrom": 2.2}, "La": {"mean_number": 0.2, "mean_length_angstrom": 3.17}}, "formation_energy_in_r2scan_ev": {"mean": -0.44, "standard_deviation": 0.7, "sites": 6}}, {"charge": "+1", "sites_by_where_its_carriers_lie": {"on or beside the defect": 6}, "sites_where_it_is_the_lowest_of_the_charges_tried_somewhere_in_the_gap": 6, "sites_by_unpaired_electrons": {"0": 6}, "bonds_of_the_added_Ag": {"O": {"mean_number": 3.2, "mean_length_angstrom": 2.26}, "La": {"mean_number": 0.8, "mean_length_angstrom": 3.28}, "Al": {"mean_number": 0.3, "mean_length_angstrom": 2.9}}, "formation_energy_in_r2scan_ev": {"mean": -0.16, "standard_deviation": 0.6, "sites": 6}}, {"charge": "0", "sites_by_where_its_carriers_lie": {"on or beside the defect": 6}, "sites_where_it_is_the_lowest_of_the_charges_tried_somewhere_in_the_gap": 1, "sites_by_unpaired_electrons": {"1": 6}, "sites_by_element_with_most_spin": {"Ag": 6}, "spin_on_the_added_Ag_where_the_state_has_unpaired_electrons": {"mean": 0.42, "standard_deviation": 0.04, "sites": 6}, "bonds_of_the_added_Ag": {"O": {"mean_number": 2.7, "mean_length_angstrom": 2.4}, "La": {"mean_number": 1.8, "mean_length_angstrom": 3.13}, "Al": {"mean_number": 0.3, "mean_length_angstrom": 2.92}}, "formation_energy_in_r2scan_ev": {"mean": 3.1, "standard_deviation": 0.6, "sites": 6}}, {"charge": "−1", "sites_by_where_its_carriers_lie": {"on or beside the defect": 6}, "sites_where_it_is_the_lowest_of_the_charges_tried_somewhere_in_the_gap": 6, "sites_by_unpaired_electrons": {"0": 6}, "bonds_of_the_added_Ag": {"La": {"mean_number": 3.5, "mean_length_angstrom": 3.11}, "Al": {"mean_number": 1.3, "mean_length_angstrom": 2.91}, "O": {"mean_number": 0.8, "mean_length_angstrom": 2.46}}, "formation_energy_in_r2scan_ev": {"mean": 5.94, "standard_deviation": 0.58, "sites": 6}}], "film": {"cells": 6, "atoms_in_a_cell": {"Al": 21, "La": 21, "O": 63}, "atoms_of_all_its_cells_by_number_of_bonds_in_r2scan": {"Al": {"4": 109, "5": 17}, "La": {"5": 3, "6": 33, "7": 62, "8": 23, "9": 5}, "O": {"3": 127, "4": 239, "5": 12}}, "density_in_r2scan_rvv10_g_per_cm3": 4.96, "static_dielectric_constant_in_r2scan": 16.1, "electronic_dielectric_constant_in_r2scan": 3.51, "gap_in_hse06_ev": 5.27, "gap_in_r2scan_ev": 4.18, "cells_found_to_trap_one_hole_stably_with_nothing_added_in_hse06": "6 of 6", "level_of_that_hole_above_valence_edge_in_hse06_ev": {"mean": 0.91, "standard_deviation": 0.12, "sites": 6}, "cells_found_to_trap_one_electron_stably_with_nothing_added_in_hse06": "6 of 6", "level_of_that_electron_above_valence_edge_in_hse06_ev": {"mean": 4.81, "standard_deviation": 0.15, "sites": 6}}, "run_times": ["a batch of r²SCAN relaxations in our DFT code, 186 runs (105 to 106 atoms): 17 to 1,011 s each on 16 vCPUs (AMD EPYC, Intel Xeon).", "a batch of r²SCAN single points in our DFT code, 6 runs (105 atoms): 11 to 14 s each on 16 vCPUs (AMD EPYC).", "a batch of HSE06 relaxations in our DFT code, 44 runs (105 to 106 atoms): 73 to 1,292 s each on 16 vCPUs (AMD EPYC).", "a batch of HSE06 single points in our DFT code, 12 runs (105 to 106 atoms): 31 to 1,627 s each on 16 vCPUs (AMD EPYC).", "a further HSE06 relaxation in our DFT code, 5 runs (106 atoms): 152 to 1,711 s each on 16 vCPUs (Intel Xeon).", "a further r²SCAN relaxation in our DFT code, 3 runs (106 atoms): 47 to 189 s each on 16 vCPUs (Intel Xeon).", "a further HSE06 single point in our DFT code (106 atoms): 273 s on 16 vCPUs (Intel Xeon)."]}